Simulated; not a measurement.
{"formula": "GaF3", "space_group": "Fd-3m", "property": "spin–orbit splittings at the band edges", "method": {"name": "r²SCAN with spin–orbit coupling", "program": "dft", "known_error": "In our tests on 11 semiconductors with no atom heavier than tellurium, r²SCAN's split-off energies were typically 5% under the measured ones (in Carrier and Wei, arXiv:cond-mat/0403409), while its gaps are usually too narrow, and its spin splittings have had only one test against measurement (Sakano et al., arXiv:1205.3005)."}, "notes": ["The bands, and so the gap, were made self-consistent with spin–orbit coupling, with no atom moved.", "The crystal has an inversion, which with time reversal keeps every level twofold, so no band's spins are split.", "Coordinates of k are in the reciprocal axes of the conventional cell.", "The remaining notes are on the crystal's structure and ground state.", "The gap of a halide in r²SCAN is typically 25 to 35% too narrow, by our tests."], "values": {"r²SCAN_gap_without_the_coupling_eV": 6.45, "r²SCAN_gap_with_the_coupling_eV": 6.45, "valence_top_at": "near k = (0.67, 0.67, 0)", "conduction_bottom_at": "Γ", "valence_spin_splitting_meV": 0, "valence_spin_splitting_coefficient_α_eV_Å": 0, "conduction_spin_splitting_meV": 0, "conduction_spin_splitting_coefficient_α_eV_Å": 0}, "measured": ["Measured on GaF3 (R-3c): band gap 9.8 eV."], "structure": {"origin_choice": 2, "cell": {"a": 10.056}, "sites": [["Ga", "16c", 0, 0, 0], ["F", "48f", 0.3135, 0.125, 0.125]], "relaxed_in": "r²SCAN", "starting_structure": "a calculated one from the Open Quantum Materials Database"}, "ground_state": {"method": "r²SCAN", "program": "dft", "energy_above_hull_meV_per_atom": 17, "magnetic_order": "none"}, "notes_on_the_results": {"notes": ["Without the coupling, neither edge is a threefold level that lies clear of the other bands, so no split-off energy is given.", "The remaining notes are on the crystal's structure and ground state.", "The crystal lies 17 meV per atom above another structure of this formula, a measured one (COD 8100893) in space group R-3c."]}, "run_times": {"this_property": ["r²SCAN+SOC single point with band energies (16 atoms, 4×4×4 k-mesh, with a search for the band edges over many further k-points): 9 s on 16 vCPUs (AMD EPYC)."]}}